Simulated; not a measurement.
{"fragment": "CH2", "formula": "CH2", "covered_by": "Si*, 18 in the cell, or 16.1 a nm²", "face": "CoSi₂(111)", "about": "Part of a network of reactions for the thermal atomic layer deposition of CoSi2 on itself. The slab was cut from the crystal at rev-vdW-DF2's lattice (a = 5.349 Å), and is 10.7 Å thick, with its lowest 50% of atoms held and Si outermost. In rev-vdW-DF2 it had the lowest surface energy of 18 endings of 9 low-index faces that aren't polar, each in its smallest cell, at chemical potentials midway between those of the film's equilibria with its two neighbouring solids. In rev-vdW-DF2's tests of this slab with Cl, CO and an adatom, a finer k-mesh than the energies' moved an energy of adsorption by up to 0.02 eV (1.6%), a wider cell (where the site was the same) by 0.01 eV (1.2%), and more held layers by 0.09 eV (7.5%), where the percentages are of those energies' mean size.", "method": "Plane-wave PAW DFT in our DFT code. rev-vdW-DF2 made the structures and vibrations, from starts that learned potentials proposed, and r²SCAN+rVV10, optB88-vdW and RPBE are single points on those structures. optB88-vdW is close kin to rev-vdW-DF2, so their agreement shows little. RPBE has no dispersion, so it binds large fragments too weakly, to the slab and to each other. A star marks what is adsorbed. Energies are electronic, with no zero-point energy unless they say so. PET-MAD ran with D3 dispersion. The slab is Co36Si72, with its lowest 54 atoms held, in a cell of 1.12 nm² by 27.5 Å, with a dipole correction. Its k-mesh is 2×2 shifted for structures and 3×3 shifted for energies, which are extrapolated from a Gaussian smearing of 0.2 eV. Each energy had a search for lower electronic states. rev-vdW-DF2's also tested for a magnet, and the other methods have spin only where it found one. In a bond or a structure the slab's atoms are marked (s) and the layer's (l), and z is from the slab's highest atom under the layer alone. Atoms count as bonded within 1.22 times the sum of their covalent radii plus 0.1 Å, and hollows of different stacking aren't told apart. Wavenumbers are with the slab held still, so by the reduced mass the stretch of a bond to one of its atoms is too low, by up to about half where that atom is much the lighter. The layer is held still too, so the stretch of a heavy atom's bond to one of its light atoms can be several times too low. The layer serves as the surface. Its atoms stay near their places in the lowest arrangement found in which all touch the slab, and none of the slab's moves by over about 1.8 Å. Each energy is taken against that layer alone. Whatever the equation names is added to the whole layer. Whether such a layer would form, or last at a process's temperature, isn't tested here.", "the_layer_alone_in_rev-vdW-DF2": {"copies_by_their_bonds": {"Si to 1 Si": 9, "Si to 1 Co and 3 Si": 9}, "contacts_of_bonding_length_between_copies": {"Si–Si": 27}}, "known_errors": ["Against 9 binding energies of H, O and small molecules on Ru, Rh and Ir, derived from measurements, the mean absolute error was 0.33 eV (29% of the mean size) in rev-vdW-DF2, 0.49 (43%) in r²SCAN+rVV10, 0.33 (29%) in optB88-vdW and 0.29 (25%) in RPBE. In rev-vdW-DF2, all of them were too strong. RPBE's error is mostly that of NH₃ and two alkanes, which it binds too weakly or not at all. In rev-vdW-DF2, 7 differences between them of over 0.2 eV (0.61 on average) were 25% off, and 100% had the right sign. So rev-vdW-DF2 missed our pass mark (0.2 eV and 25%, with differences under 50% off and 85% right in sign). Trends between faces are barely tested. No measured case had a halogen, a precursor or a large ligand, or was on Mo or a compound.", "That check is of clean faces. Among spectators only two values were checked, water's binding among O on Ru and CO's barrier to burning among O on Rh (with 0.44 of a layer, against the measured 0.5), and the mean absolute error was 0.18 eV (20% of the mean size) in rev-vdW-DF2, 0.33 (37%) in r²SCAN+rVV10, 0.18 (21%) in optB88-vdW and 0.27 (30%) in RPBE. These are too few for a pass.", "A lower arrangement may exist. A fragment that is no step's reactant has seldom had such a start.", "Of 161 random states and tops on covered faces, a search twice as long from another seed found one lower by over 0.1 eV for 29 (18%), by 1.12 eV at most, and only a higher one for 25. It found one for 1 of the 2 that had none.", "In 14 random cases with no spin in the narrower cells, VASP's r²SCAN+rVV10 gave the saddles' heights over their two ends within 0.008 eV of this program's on average (1.0% of their mean size), and 0.04 eV at worst."], "search": "The learned potential PET-MAD relaxed 32 starts, and then 16 changes to the lowest. Another learned potential relaxed the lowest again, with more starts. DFT relaxed 2 of the proposed structures.", "reaction": "CH4(g) → CH2* + H2(g)", "its_energy_eV": {"covered": {"rev-vdW-DF2": 1.4, "r²SCAN+rVV10": 1.42, "optB88-vdW": 1.4, "RPBE": 1.74, "range": "0.34 eV, 23% of their mean size (0.02 eV without RPBE)", "signs": "agree"}, "clean": {"rev-vdW-DF2": 0.79, "r²SCAN+rVV10": 0.76, "optB88-vdW": 0.8, "RPBE": 1.18}}, "rise_from_the_clean_face_eV": {"rev-vdW-DF2": 0.61, "r²SCAN+rVV10": 0.67, "optB88-vdW": 0.59, "RPBE": 0.57, "range": "0.10 eV, 16% of their mean size (0.08 eV without RPBE)", "signs": "agree"}, "in_rev-vdW-DF2": {"bonded": "C to 2 Si", "bonded_on_the_clean_face": "C to 1 Co and 1 Si", "bonds_to_the_slab_Å": {"C1–Si(l)": [1.99, 1.99]}, "own_bonds_Å": {"C1–H2": 1.1, "C1–H3": 1.1}, "bader_charge_e": -1.07, "bader_charges_e": {"C1": -1.16, "H2": 0.04, "H3": 0.05}, "work_function_eV": {"the_layer_alone": 5.13, "with_it": 4.73}, "wavenumbers_cm-1": "218 378 481 590 872 929 1314 2947 3012", "structure_Å": "C1 0.00 0.00 3.89; H2 -0.75 0.43 4.57; H3 0.80 -0.46 4.49; Si(l) 0.81 1.29 2.62; Si(l) -0.71 -1.35 2.61"}, "run_times": ["a search for a fragment's layers with the learned potential PET-MAD (134 atoms): 4,875 s on 16 vCPUs (AMD EPYC).", "anneals by molecular dynamics, and relaxations with a learned potential, and not DFT (126 atoms): 145 s on one shared H100.", "relaxations with a learned potential, and not DFT, 2 runs (126 to 129 atoms): 2 to 9 s each on one shared H100.", "rev-vdW-DF2 relaxation of a slab in our DFT code, 5 runs (126 to 129 atoms): 55 to 185 s each on 16 vCPUs (AMD EPYC, Intel Xeon).", "rev-vdW-DF2 single point on a slab in our DFT code, with a search for lower electronic states, 3 runs (126 to 129 atoms): 25 to 416 s each on 16 vCPUs (AMD EPYC).", "a search for a fragment's poses with the learned potential PET-MAD (129 atoms): 168 s on 16 vCPUs (AMD EPYC).", "r²SCAN+rVV10 single point on a slab in our DFT code, with a search for lower electronic states, 2 runs (126 to 129 atoms): 188 to 396 s each on 16 vCPUs (AMD EPYC, Intel Xeon).", "optB88-vdW single point on a slab in our DFT code, with a search for lower electronic states, 2 runs (126 to 129 atoms): 59 to 74 s each on 16 vCPUs (AMD EPYC).", "RPBE single point on a slab in our DFT code, with a search for lower electronic states, 2 runs (126 to 129 atoms): 40 to 60 s each on 16 vCPUs (AMD EPYC).", "rev-vdW-DF2 force constants of an adsorbate by finite differences in our DFT code (129 atoms): 1,138 s on 16 vCPUs (Intel Xeon)."]}